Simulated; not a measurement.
{"formula": "Sr3Pd2O5", "space_group": "Immm", "property": "band gap", "method": {"name": "HSE06, without phonons or spin–orbit coupling, but for the values that name the coupling", "program": "dft", "known_error": "We have no test on such crystals, and in our tests on nine compounds of Pd, Pt or Ir without moments, none an oxide, fluoride or chloride, HSE06 missed the measured gap by 0.3 eV on average, either way."}, "notes": ["The change that spin–orbit coupling makes to the gap is from HSE06 made self-consistent with it.", "Coordinates of k are in the reciprocal axes of the conventional cell."], "caution": "The crystal's structure or ground state is in some doubt; see the notes after the results.", "values": {"band_gap_eV": 1.47, "gap_type": "indirect", "valence_top_at": "zone-boundary point k = (0, 0.5, 0.5)", "conduction_bottom_at": "Γ", "least_direct_gap_eV": 1.55, "least_direct_gap_at": "Γ", "band_gap_with_spin_orbit_eV": 1.47, "least_direct_gap_with_spin_orbit_eV": 1.56}, "structure": {"cell": {"a": 3.502, "b": 4.02, "c": 20.853}, "sites": [["Sr", "2a", 0, 0, 0], ["Sr", "4i", 0, 0, 0.1858], ["Pd", "4i", 0, 0, 0.4013], ["O", "2c", 0.5, 0.5, 0], ["O", "4i", 0, 0, 0.3043], ["O", "4j", 0.5, 0, 0.0951]], "relaxed_in": "r²SCAN", "starting_structure": "a calculated one, made by putting other elements into a structure from the Materials Project or the Crystallography Open Database and relaxing it with the learned potential PET-OMat"}, "ground_state": {"method": "r²SCAN", "program": "dft", "energy_above_hull_meV_per_atom": 29, "band_gap_eV": 0.0, "magnetic_order": "none"}, "notes_on_the_results": {"notes": ["The structure was relaxed as a metal's, since r²SCAN leaves it no gap.", "The remaining notes are on the crystal's structure and ground state.", "The ground state's bands, in r²SCAN, touch or overlap only slightly, and that functional can close a real gap."]}, "run_times": {"this_property": ["HSE06 single point with band energies (10 atoms, 144 k-points, bands at 4 k-points): 19 s on 16 vCPUs (AMD EPYC).", "r²SCAN+SOC single point with band energies (10 atoms, 200 k-points, with a search for the band edges over many further k-points): 13 s on 16 vCPUs (AMD EPYC).", "HSE06+SOC single point with band energies (10 atoms, 144 k-points, bands at 2 k-points): 2.5 min on 16 vCPUs (AMD EPYC).", "Together these used 49 vCPU-minutes."]}}